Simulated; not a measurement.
{"step": "RhO(hfac)* → Rh(hfac)* + O*", "abbreviations": {"hfac": "hexafluoroacetylacetonate, C5HO2F6"}, "face": "Rh(111)", "about": "Part of a network of reactions for the thermal atomic layer deposition of Rh on itself. The slab was cut from the crystal at rev-vdW-DF2's lattice (a = 3.811 Å), and is 6.6 Å thick, with its lowest 50% of atoms held. In rev-vdW-DF2's tests of this slab with Cl, CO and an adatom, a finer k-mesh than the energies' moved an energy of adsorption by up to 0.01 eV (0.6%), a wider cell (where the site was the same) by 0.04 eV (2.1%), and more held layers by 0.06 eV (3.0%), where the percentages are of those energies' mean size. The clean slab has no moment in rev-vdW-DF2, but r²SCAN+rVV10 has a magnetic state that is 3 meV an atom lower, which isn't used.", "method": "Plane-wave PAW DFT in our DFT code. rev-vdW-DF2 made the structures and vibrations, from starts that learned potentials proposed, and r²SCAN+rVV10, optB88-vdW and RPBE are single points on those structures. optB88-vdW is close kin to rev-vdW-DF2, so their agreement shows little, and RPBE has no dispersion, so it binds large fragments too weakly. A star marks what is adsorbed. Each fragment is alone in its cell on a clean face, where a film that grows is crowded and rough. Energies are electronic, with no zero-point energy unless they say so. The slab is Rh100, with its lowest 50 atoms held, in a cell of 1.57 nm² by 25 Å, with a dipole correction. Its k-mesh is 2×2 shifted for structures and 3×3 for energies, which are extrapolated from a Gaussian smearing of 0.2 eV. Each energy had a search for lower electronic states. rev-vdW-DF2's also tested for a magnet, and the other methods have spin only where it found one. Wavenumbers are with the slab held still, so by the reduced mass the stretch of a bond to one of its atoms is too low, by up to about half where that atom is much the lighter. Reactants and products are each at their lowest found, and apart, from runs that aren't among those timed here. Atoms count as bonded within 1.22 times the sum of their covalent radii plus 0.1 Å, and hollows of different stacking aren't told apart.", "search": "The learned potential PET-MAD began 18 scans and 40 guesses with the bonds half made, and refined the lowest, which it also tried at 24 other places. Another learned potential climbed from 32 copies of the lowest tops. DFT tried 3 of the lowest paths, and a lower one may exist. Moves between sites and conformers are taken to be faster than the step. One calculator jumped between all these structures, which is the likely cause of any warning on its trajectory's energy.", "known_errors": ["Against 15 barriers of small molecules on Ru, Rh, Ir and NiAl, derived from measurements (three are those of functionals that match molecular beams, one of them RPBE), the mean absolute error was 0.41 eV (46% of the mean size) in rev-vdW-DF2, 0.50 (55%) in r²SCAN+rVV10, 0.35 (39%) in optB88-vdW and 0.16 (18%) in RPBE. On average rev-vdW-DF2 put the 7 from the gas 0.56 eV (77%) too low, the 5 splittings on the surface 0.29 eV (31%) too low and the 3 recombinations 0.28 eV (22%) too high. In rev-vdW-DF2, 29 differences between them of over 0.2 eV (0.87 on average) were 58% off, and 86% had the right sign. So rev-vdW-DF2 missed our pass mark (0.2 eV and 25%, with differences under 50% off and 85% right in sign). RPBE met it. Trends between faces are barely tested. No measured case had a halogen, a precursor or a large ligand, or was on Mo or a silicide.", "In all 26 whole reactions that were checked against tabulated enthalpies (of metal halides, carbonyls and RuO₄), all four methods put the way from the gaseous precursor to the film too far uphill, by a mean 1.6 to 1.9 eV a molecule (47% to 57% of the mean size). Their spread doesn't show this error, and how it's shared among the steps is unknown.", "A random 162 steps were searched again on PET-MAD alone, about three times as hard and from another seed. In rev-vdW-DF2 its top was over 0.1 eV lower (about 14% of a typical barrier) in 24, and that much higher in 11. Only 10 of the lower ones were converged saddles that lead to the products, and those were at most 0.5 eV lower.", "As a test of the program alone, VASP made r²SCAN+rVV10 single points on the same structures for 1099 steps of smaller fragments without spin. Its barriers differed from our DFT code's by a mean 0.004 eV (0.6% of their mean size), and by at most 0.03."], "outcome": "The top is a saddle that was converged on DFT's forces, with a negative curvature along its mode. DFT relaxations from its two sides gave the structures before and after it. Those could stop at 0.05 eV/Å, so either may be a shelf and no true minimum.", "top_above_the_reactants_eV": {"rev-vdW-DF2": 0.54, "r²SCAN+rVV10": 0.55, "optB88-vdW": 0.52, "RPBE": 0.5, "range": "0.05 eV, 9% of their mean size (0.03 eV without RPBE)"}, "reaction_energy_eV": {"rev-vdW-DF2": 0.21, "r²SCAN+rVV10": 0.22, "optB88-vdW": 0.19, "RPBE": 0.19, "range": "0.03 eV, 15% of their mean size (0.03 eV without RPBE)", "signs": "agree"}, "rates": {"about": "By transition-state theory, at kT/h over the highest in free energy of the top and the two sides, with no tunnelling, diffusion or count of equivalent paths. Where two fragments meet, a constant is per site, and is to be multiplied by both coverages. The adsorbate's atoms vibrate harmonically on a rigid slab, with imaginary modes and those under 50 cm⁻¹ raised to that, which understates the entropy of what is loosely bound.", "°C": [200, 300, 400], "forward": {"rev-vdW-DF2_zero_point_change_to_the_top_eV": -0.03, "rev-vdW-DF2_prefactor_over_the_top_at_300_°C_per_s": "1.2e+13", "log10_rate_constant_per_s": {"rev-vdW-DF2": [7.7, 8.7, 9.3], "r²SCAN+rVV10": [7.5, 8.5, 9.2], "optB88-vdW": [7.8, 8.8, 9.5], "RPBE": [8.0, 9.0, 9.6], "range": [0.5, 0.5, 0.4], "range_without_RPBE": [0.3, 0.3, 0.3]}}, "backward": {"rev-vdW-DF2_zero_point_change_to_the_top_eV": -0.01, "rev-vdW-DF2_prefactor_over_the_top_at_300_°C_per_s": "3.6e+12", "log10_rate_constant_per_s": {"rev-vdW-DF2": [9.1, 9.7, 10.2], "r²SCAN+rVV10": [9.1, 9.7, 10.1], "optB88-vdW": [9.1, 9.7, 10.1], "RPBE": [9.2, 9.8, 10.2], "range": [0.1, 0.1, 0.1], "range_without_RPBE": [0.0, 0.0, 0.1]}}}, "in_rev-vdW-DF2": {"apart": {"RhO(hfac)*": "Rh to 3 Rh; O to 2 Rh; C to 1 Rh (×2); O to 1 Rh", "Rh(hfac)*": "Rh to 3 Rh; O to 2 Rh; C to 1 Rh (×2)", "O*": "O to 3 Rh"}, "along_the_path": {"before": {"eV_against_the_top_on_the_structures_mesh": -0.53, "parting_Rh1–O2_Å": 1.94, "bonded": "Rh to 3 Rh; O to 2 Rh; C to 1 Rh (×2); O to 1 Rh"}, "top": {"eV_against_the_top_on_the_structures_mesh": 0.0, "parting_Rh1–O2_Å": 2.57, "bonded": "Rh to 3 Rh; O to 3 Rh; C to 1 Rh (×2); O to 1 Rh"}, "after": {"eV_against_the_top_on_the_structures_mesh": -0.05, "parting_Rh1–O2_Å": 2.99, "bonded": "Rh to 3 Rh; O to 3 Rh; C to 1 Rh (×2); O to 1 Rh"}}, "at_the_top": {"bonds_to_the_slab_Å": {"Rh1–Rh(s)": [2.52, 2.58, 2.66], "O2–Rh(s)": [1.99, 2.0, 2.2], "C5–Rh(s)": [2.17], "C7–Rh(s)": [2.17], "O8–Rh(s)": [2.07]}, "own_bonds_Å": {"Rh1–O3": 2.06, "O3–C4": 1.26, "C4–C5": 1.44, "C5–C7": 1.5, "Rh1–O8": 2.08, "C7–O8": 1.4, "C7–C9": 1.54, "C9–F10": 1.35, "C9–F11": 1.35, "C9–F12": 1.36, "C4–C13": 1.55, "C13–F14": 1.35, "C13–F15": 1.35, "C13–F16": 1.35}, "bader_charge_e": -1.15, "bader_charges_e": {"Rh1": 0.59, "O2": -0.78, "O3": -1.04, "C4": 0.82, "C5": -0.09, "C7": 0.45, "O8": -0.91, "C9": 1.75, "F10": -0.64, "F11": -0.64, "F12": -0.61, "C13": 1.77, "F14": -0.64, "F15": -0.63, "F16": -0.61}, "work_function_eV": {"clean": 5.42, "with_it": 5.62}, "d_band_centre_of_the_bonded_atoms_when_clean_eV": -1.77, "largest_move_of_a_slab_atom_Å": 0.18, "wavenumbers_cm-1": "180i 37 46 49 58 60 64 83 114 136 143 169 181 188 236 254 272 336 359 361 379 436 466 480 480 496 502 552 569 617 656 682 724 763 822 886 960 1022 1058 1087 1102 1105 1124 1165 1202 1358 1471 3012", "structure_Å": "Rh1 0.00 0.00 2.05; O2 2.48 0.06 1.40; O3 -0.96 -1.42 3.20; C4 -2.15 -1.73 2.91; C5 -3.15 -0.96 2.20; H6 -4.17 -1.32 2.41; C7 -3.07 0.53 2.10; O8 -1.78 1.06 2.03; C9 -3.83 1.25 3.22; F10 -3.80 2.60 3.08; F11 -5.12 0.86 3.29; F12 -3.26 0.97 4.43; C13 -2.57 -3.08 3.53; F14 -3.80 -3.49 3.11; F15 -1.68 -4.05 3.22; F16 -2.62 -2.97 4.87; Rh(s) -0.04 -1.47 0.00; Rh(s) -1.37 0.98 0.00; Rh(s) 1.33 0.99 0.07; Rh(s) 4.02 0.91 0.08; Rh(s) 2.68 -1.44 0.08; Rh(s) -2.74 -1.47 0.13; Rh(s) -4.02 0.91 0.18"}}, "notes": ["Whatever has over nine atoms other than H is in a wider cell than the rest. Each energy is taken against its own cell's clean slab."], "run_times": ["a search for a fragment's poses with the learned potential PET-MAD (116 atoms): 1,026 s on 16 vCPUs (AMD EPYC).", "a search for a step's saddles with the learned potential PET-MAD (116 atoms): 922 s on 16 vCPUs (AMD EPYC).", "rev-vdW-DF2 search for a saddle and its ends in our DFT code, with the learned potential PET-MAD choosing the steps (116 atoms): 1,860 s on 16 vCPUs (AMD EPYC).", "rev-vdW-DF2 relaxation of a slab in our DFT code (100 atoms): 59 s on 16 vCPUs (AMD EPYC).", "rev-vdW-DF2 single point on a slab in our DFT code, with a search for lower electronic states, 3 runs (100 to 116 atoms): 37 to 1,076 s each on 16 vCPUs (AMD EPYC).", "r²SCAN+rVV10 single point on a slab in our DFT code, with a search for lower electronic states, 2 runs (100 to 116 atoms): 352 to 883 s each on 16 vCPUs (AMD EPYC).", "optB88-vdW single point on a slab in our DFT code, with a search for lower electronic states, 2 runs (100 to 116 atoms): 75 to 157 s each on 16 vCPUs (AMD EPYC).", "RPBE single point on a slab in our DFT code, with a search for lower electronic states, 2 runs (100 to 116 atoms): 57 to 88 s each on 16 vCPUs (AMD EPYC).", "searches for saddles and their ends with a learned potential, and not DFT (116 atoms): 27 s on one shared H100.", "rev-vdW-DF2 force constants of an adsorbate by finite differences in our DFT code, 3 runs (116 atoms): 1,263 to 3,519 s each on 16 vCPUs (AMD EPYC, Intel Xeon)."]}